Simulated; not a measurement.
{"material": "amorphous SiO₂/largely crystalline HfO₂ with an oxide layer of 75% Pa and 25% Nb", "family": "dipole layers between amorphous silica and largely crystalline hafnia", "design": {"dopant": "Nb", "codopant": "Pa", "share": 75}, "added_cations_1e14_per_cm2": {"Nb": 1.81, "Pa": 5.44}, "method": "Learned potentials made this structure. NEP89 quenched the two films, and PET-MAD relaxed them, and then, with every mass set to 25 u, melted the middle of the stack at 5000 K, held it at 3200 K for 4.5 ps, cooled it to 1400 K in 9 ps and then to 100 K, and relaxed it. r²SCAN at 500 eV (PAW, Γ point, dipole correction) then relaxed it for up to 12 steps, towards 0.12 eV/Å. Atoms tagged 0 stayed where the potentials put them, and those tagged 2 moved as one body. The undoped stacks' and crystalline oxides' values were calculated beforehand in the DFT code, with the same PAW files. A threshold shift is the vacuum step of a blank, which is the same stack with a layer of HfO₂, less this stack's.", "check_against_measurements": "This method missed its check: for six elements, differences between mean shifts were 0.32 V off, where 0.25 was allowed and predicting no change gives 0.44. That supports a large change's direction, and not its size. The other quantities are unchecked. No measured shift was compared for Nb. No measured shift was compared for Pa.", "limits": "There is no silicon channel, gate metal or fixed charge, and the layer was put at the interface by hand. The potentials have no explicit long-range electrostatics. PET-MAD's energies favour large dipoles more than r²SCAN's do, so it probably exaggerates differences between layers. The slab's free faces can set its gap. The melt's height is fixed by an assumed volume for each oxide, which the added thickness mostly repeats.", "note": "This is one small glass. Its step scatters from glass to glass by 0.6 to 1.2 V, depending on the layer, so only the mean of many is a prediction. A state's shares are as the DFT code divides it among the atoms, and another division would give other shares.", "zero_of_the_shifts": "The blank only adds HfO₂ to HfO₂, which should shift nothing, yet its vacuum step lies 0.26 ± 0.05 V from that of the stack with no layer, for an unknown cause. So the zero of these shifts is unsure by about that much, and those from the blank were mostly more negative than the measured ones. This layer's mean shift is negative from the blank and positive from the stack with no layer, so the calculation doesn't show which way it moves a threshold.", "threshold_shift_of_all_cells_V": {"mean": -0.155, "standard_error": 0.06, "cells": 128, "mean_from_the_stack_with_no_layer": 0.11}, "r2SCAN": {"vacuum_step_hafnia_less_silica_eV": -0.991, "slab_gap_eV": 2.33, "highest_filled_state_shares": {"Si": 0.0, "O": 0.95, "Hf": 0.05, "Pa": 0.0, "Nb": 0.0}, "lowest_empty_state_shares": {"Si": 0.0, "O": 0.1, "Hf": 0.01, "Pa": 0.88, "Nb": 0.01}, "threshold_shift_V": -1.03, "largest_force_left_eV_per_angstrom": 0.11, "dopants": {"Nb": {"effective_coordination_number": 4.27, "oxygen_bond_angstrom": 1.909, "share_of_its_oxygens_on_Si": 0.2, "share_of_its_oxygens_on_Hf": 0.6}, "Pa": {"effective_coordination_number": 5.26, "oxygen_bond_angstrom": 2.17, "share_of_its_oxygens_on_Si": 0.3, "share_of_its_oxygens_on_Hf": 0.6}}, "Si_O_Si_bridges": 42, "oxygens_on_one_Si": 12, "O_O_bonds": 0}, "structure_from_the_learned_potentials": {"cell_angstrom": [10.5, 10.5, 30.0], "elements": "Si O O Si O O Si O O O O O O O O O O O Si Si O Si O O O O Si Si O O Si O O Si Si O Si O Si Si O O O O Si Si O O O O O O O Si Si O O O Si Si Si O O Si O O O Si O O O Si O Hf Hf O Hf O O O Hf O O Hf O O O O O O Hf Hf Hf O O O O Hf O Hf Hf O O Hf Hf O O Hf O Hf Hf O Hf O Hf O Hf O O O O O Hf O O Hf O O O Hf O O O O O O O O O O O Hf O Hf O O O Pa O Pa Nb Pa Pa O O O Nb O Pa O O O O O O O O O O O O Pa", "tags": "1101100101110010011011110110010001000101000001111001001000110110100010101112221221122122211212112222111212211222211211112211221211212112212211121111111111111111111111111111", "positions_angstrom": [[1.24, 9.781, 15.331], [3.249, 6.718, 9.803], [6.627, 9.704, 5.478], [9.3, 10.155, 13.573], [4.518, 10.164, 12.342], [6.718, 4.893, 7.672], [4.509, 2.993, 8.385], [5.885, 2.931, 9.237], [7.6, 8.615, 7.77], [10.305, 0.398, 12.533], [6.003, 2.857, 12.651], [6.336, 9.306, 10.368], [5.556, 5.339, 5.335], [1.045, 4.351, 5.996], [4.774, 9.08, 14.735], [8.348, 3.036, 8.335], [1.243, 9.675, 5.609], [7.756, 4.68, 10.205], [0.39, 6.421, 11.147], [0.204, 8.68, 6.385], [1.467, 6.081, 12.406], [4.846, 9.144, 11.118], [8.432, 1.642, 11.413], [0.725, 7.837, 10.387], [4.457, 6.346, 7.454], [8.231, 0.81, 14.115], [3.947, 10.151, 13.876], [7.862, 9.688, 6.555], [9.864, 2.401, 6.298], [0.255, 5.156, 10.126], [4.021, 10.445, 8.495], [7.293, 3.114, 5.887], [2.915, 6.08, 5.362], [0.993, 3.676, 9.951], [3.371, 5.82, 8.517], [4.822, 3.277, 6.806], [7.117, 3.914, 8.916], [8.827, 8.532, 9.936], [1.555, 5.878, 6.251], [6.832, 5.899, 10.781], [3.652, 4.265, 8.935], [3.831, 10.454, 5.374], [1.917, 5.953, 7.832], [3.85, 1.557, 8.584], [6.113, 4.17, 6.333], [9.977, 1.132, 11.11], [6.748, 6.941, 9.56], [7.098, 6.662, 12.178], [0.26, 2.488, 10.781], [1.891, 1.73, 6.227], [5.171, 9.845, 7.513], [10.397, 0.022, 9.999], [8.015, 0.734, 7.044], [0.844, 2.901, 6.732], [8.415, 7.297, 12.871], [9.223, 9.119, 5.877], [2.683, 10.059, 7.659], [0.941, 3.118, 8.345], [10.348, 8.951, 9.557], [7.317, 8.434, 9.375], [2.395, 0.167, 6.172], [2.318, 3.965, 10.875], [3.987, 7.308, 17.158], [8.362, 2.306, 6.864], [3.907, 9.705, 9.905], [4.749, 7.971, 5.456], [0.517, 7.113, 5.994], [4.431, 6.442, 5.84], [9.552, 6.648, 11.965], [0.293, 8.938, 7.992], [10.226, 9.571, 14.739], [5.069, 9.499, 5.914], [8.559, 6.699, 14.359], [3.618, 3.748, 19.143], [9.43, 0.524, 19.295], [3.7, 9.122, 22.846], [4.817, 7.373, 23.135], [6.182, 0.37, 24.607], [8.057, 4.208, 17.493], [3.698, 5.627, 22.846], [4.815, 0.372, 23.132], [6.807, 2.949, 15.02], [6.892, 8.209, 16.878], [7.481, 9.116, 24.235], [3.7, 2.124, 22.844], [5.084, 5.193, 18.602], [8.95, 5.619, 22.846], [6.226, 2.116, 22.648], [8.625, 0.366, 24.657], [5.008, 7.356, 21.032], [6.14, 9.01, 20.498], [2.232, 9.12, 24.239], [0.883, 5.591, 20.522], [3.376, 3.874, 24.658], [10.362, 7.329, 21.069], [10.096, 4.056, 20.996], [8.625, 3.865, 24.656], [4.815, 3.875, 23.132], [8.63, 7.368, 24.663], [7.477, 2.115, 24.233], [3.821, 0.434, 18.902], [7.23, 7.172, 19.706], [0.013, 5.153, 18.69], [2.229, 2.122, 24.234], [4.982, 9.054, 16.691], [0.933, 3.873, 24.608], [8.952, 9.116, 22.846], [1.018, 8.98, 20.516], [2.467, 4.462, 20.482], [10.069, 7.368, 23.138], [10.065, 3.867, 23.133], [0.98, 9.111, 22.655], [7.48, 5.617, 24.235], [10.352, 9.155, 18.848], [1.779, 4.905, 14.229], [3.381, 7.375, 24.665], [6.291, 2.294, 20.537], [6.188, 0.452, 16.56], [9.432, 6.798, 16.967], [10.346, 0.163, 20.987], [6.228, 9.114, 22.651], [6.188, 7.368, 24.609], [9.094, 3.797, 19.288], [5.338, 0.419, 20.95], [6.183, 3.871, 24.607], [2.229, 5.623, 24.238], [7.412, 4.181, 20.374], [0.976, 2.116, 22.65], [9.53, 2.681, 15.931], [4.791, 2.976, 14.38], [6.228, 5.618, 22.65], [0.359, 5.1, 15.655], [0.978, 5.616, 22.653], [7.918, 1.922, 19.349], [2.595, 10.05, 20.107], [3.376, 0.374, 24.657], [8.949, 2.115, 22.843], [2.912, 5.932, 15.395], [0.938, 7.367, 24.614], [0.934, 0.372, 24.608], [10.31, 2.257, 18.573], [6.052, 5.693, 20.428], [1.746, 7.2, 19.324], [10.066, 0.367, 23.133], [2.536, 4.807, 17.706], [2.342, 9.857, 14.141], [4.972, 3.871, 20.949], [8.501, 5.131, 15.708], [5.04, 2.17, 19.0], [1.102, 2.639, 16.778], [4.629, 5.545, 16.677], [3.596, 5.67, 11.582], [1.456, 6.622, 17.273], [1.954, 3.064, 14.911], [6.214, 5.73, 15.816], [5.459, 5.088, 10.954], [7.741, 2.488, 13.014], [3.703, 4.423, 13.402], [8.442, 8.26, 18.091], [8.457, 8.918, 12.932], [1.393, 8.428, 16.241], [8.689, 3.956, 13.468], [7.881, 9.738, 19.808], [4.419, 3.704, 16.214], [3.488, 10.27, 17.124], [5.226, 9.405, 18.808], [8.827, 10.499, 17.339], [2.57, 2.155, 18.376], [4.183, 1.181, 14.357], [4.514, 7.685, 11.735], [1.11, 0.639, 16.218], [7.743, 1.593, 16.447]]}, "structure_after_r2SCAN": {"cell_angstrom": [10.5, 10.5, 30.0], "elements": "Si O O Si O O Si O O O O O O O O O O O Si Si O Si O O O O Si Si O O Si O O Si Si O Si O Si Si O O O O Si Si O O O O O O O Si Si O O O Si Si Si O O Si O O O Si O O O Si O Hf Hf O Hf O O O Hf O O Hf O O O O O O Hf Hf Hf O O O O Hf O Hf Hf O O Hf Hf O O Hf O Hf Hf O Hf O Hf O Hf O O O O O Hf O O Hf O O O Hf O O O O O O O O O O O Hf O Hf O O O Pa O Pa Nb Pa Pa O O O Nb O Pa O O O O O O O O O O O O Pa", "tags": "1101100101110010011011110110010001000101000001111001001000110110100010101112221221122122211212112222111212211222211211112211221211212112212211121111111111111111111111111111", "positions_angstrom": [[1.33, 9.69, 15.377], [3.22, 6.661, 9.838], [6.627, 9.704, 5.478], [9.4, 10.109, 13.582], [4.543, 10.089, 12.35], [6.718, 4.893, 7.672], [4.509, 2.993, 8.385], [5.883, 2.938, 9.243], [7.6, 8.615, 7.77], [10.385, 0.369, 12.538], [6.063, 2.812, 12.672], [6.38, 9.3, 10.371], [5.556, 5.339, 5.335], [1.045, 4.351, 5.996], [4.879, 9.025, 14.745], [8.348, 3.036, 8.335], [1.243, 9.675, 5.609], [7.797, 4.702, 10.17], [0.464, 6.399, 11.176], [0.204, 8.68, 6.385], [1.59, 6.043, 12.395], [4.885, 9.104, 11.102], [8.465, 1.601, 11.467], [0.748, 7.819, 10.407], [4.457, 6.346, 7.454], [8.324, 0.746, 14.144], [4.022, 10.08, 13.895], [7.862, 9.688, 6.555], [9.864, 2.401, 6.298], [0.284, 5.134, 10.163], [4.021, 10.445, 8.495], [7.293, 3.114, 5.887], [2.915, 6.08, 5.362], [1.01, 3.644, 9.958], [3.371, 5.82, 8.517], [4.822, 3.277, 6.806], [7.117, 3.914, 8.916], [8.843, 8.414, 9.924], [1.555, 5.878, 6.251], [6.866, 5.9, 10.761], [3.652, 4.265, 8.935], [3.831, 10.454, 5.374], [1.917, 5.953, 7.832], [3.85, 1.557, 8.584], [6.113, 4.17, 6.333], [9.998, 1.092, 11.122], [6.699, 6.932, 9.54], [7.204, 6.664, 12.134], [0.266, 2.445, 10.763], [1.891, 1.73, 6.227], [5.171, 9.845, 7.513], [10.35, -0.029, 10.007], [8.015, 0.734, 7.044], [0.844, 2.901, 6.732], [8.486, 7.254, 12.912], [9.223, 9.119, 5.877], [2.683, 10.059, 7.659], [0.941, 3.118, 8.345], [10.348, 8.902, 9.556], [7.325, 8.407, 9.368], [2.395, 0.167, 6.172], [2.335, 3.908, 10.88], [4.091, 7.224, 17.159], [8.362, 2.306, 6.864], [3.941, 9.688, 9.899], [4.749, 7.971, 5.456], [0.517, 7.113, 5.994], [4.431, 6.442, 5.84], [9.692, 6.6, 12.103], [0.293, 8.938, 7.992], [10.33, 9.513, 14.739], [5.069, 9.499, 5.914], [8.519, 6.646, 14.41], [3.664, 3.637, 19.193], [9.489, 0.394, 19.352], [3.769, 9.004, 22.896], [4.886, 7.256, 23.184], [6.251, 0.253, 24.657], [8.149, 4.0, 17.453], [3.768, 5.51, 22.896], [4.884, 0.255, 23.182], [6.872, 2.817, 15.045], [6.996, 8.116, 16.886], [7.55, 8.998, 24.285], [3.769, 2.007, 22.894], [5.123, 5.083, 18.655], [9.019, 5.502, 22.896], [6.296, 1.999, 22.698], [8.694, 0.249, 24.707], [5.071, 7.251, 21.076], [6.18, 8.91, 20.549], [2.301, 9.003, 24.289], [0.919, 5.445, 20.568], [3.445, 3.757, 24.708], [10.427, 7.197, 21.106], [10.128, 3.929, 21.023], [8.694, 3.747, 24.706], [4.884, 3.758, 23.182], [8.699, 7.251, 24.713], [7.546, 1.998, 24.283], [3.872, 0.32, 18.914], [7.25, 7.054, 19.69], [0.085, 4.985, 18.706], [2.298, 2.005, 24.284], [5.104, 8.981, 16.705], [1.002, 3.756, 24.658], [9.021, 8.998, 22.896], [1.066, 8.849, 20.563], [2.513, 4.337, 20.533], [10.138, 7.25, 23.188], [10.134, 3.75, 23.183], [1.05, 8.994, 22.705], [7.549, 5.5, 24.285], [10.395, 9.025, 18.893], [1.85, 4.837, 14.247], [3.45, 7.258, 24.715], [6.327, 2.19, 20.596], [6.277, 0.369, 16.575], [9.484, 6.646, 17.013], [10.424, 0.039, 21.027], [6.297, 8.997, 22.701], [6.257, 7.251, 24.658], [9.141, 3.656, 19.306], [5.387, 0.302, 21.002], [6.252, 3.754, 24.656], [2.298, 5.506, 24.288], [7.453, 4.081, 20.349], [1.046, 1.999, 22.7], [9.644, 2.546, 15.917], [4.843, 2.916, 14.384], [6.297, 5.501, 22.7], [0.411, 5.006, 15.667], [1.047, 5.499, 22.702], [7.986, 1.783, 19.473], [2.652, 9.867, 20.079], [3.445, 0.257, 24.707], [9.018, 1.998, 22.892], [2.907, 5.861, 15.477], [1.007, 7.25, 24.664], [1.003, 0.255, 24.658], [10.32, 2.107, 18.536], [6.098, 5.585, 20.48], [1.768, 7.046, 19.312], [10.135, 0.25, 23.183], [2.615, 4.702, 17.74], [2.427, 9.754, 14.177], [5.024, 3.768, 20.994], [8.559, 5.022, 15.693], [5.074, 2.055, 19.064], [1.179, 2.56, 16.802], [4.69, 5.455, 16.746], [3.667, 5.598, 11.567], [1.454, 6.498, 17.301], [2.027, 3.004, 14.922], [6.311, 5.589, 15.918], [5.529, 5.04, 10.996], [7.791, 2.442, 13.07], [3.771, 4.411, 13.419], [8.492, 8.139, 18.162], [8.554, 8.874, 12.947], [1.46, 8.34, 16.293], [8.732, 3.927, 13.536], [7.955, 9.577, 19.864], [4.459, 3.626, 16.21], [3.594, 10.186, 17.124], [5.312, 9.325, 18.83], [8.827, 10.338, 17.421], [2.599, 2.049, 18.394], [4.25, 1.116, 14.369], [4.588, 7.62, 11.682], [1.22, 0.566, 16.245], [7.858, 1.471, 16.469]]}, "run_times": ["melt and quench of 2 cells with the learned potential PET-MAD, 64 runs (172 atoms): 2,257 to 5,533 s each on 4 vCPUs (AMD EPYC, Intel Xeon).", "r²SCAN relaxation, 128 runs (172 atoms): 308 to 2,374 s each on 16 vCPUs (AMD EPYC, Intel Xeon).", "HSE06 single point, 4 runs (172 atoms): 555 to 691 s each on 16 vCPUs (AMD EPYC)."]}